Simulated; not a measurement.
{"material": "amorphous SiO₂/largely crystalline HfO₂ with an oxide layer of Al, at 3.6×10¹⁴ cations/cm²", "family": "thinner and thicker dipole layers between amorphous silica and largely crystalline hafnia", "design": {"dopant": "Al", "codopant": null, "share": 50, "cations": 4}, "added_cations_1e14_per_cm2": {"Al": 3.63}, "method": "Learned potentials made this structure. NEP89 quenched the two films, and PET-MAD relaxed them, and then, with every mass set to 25 u, melted the middle of the stack at 5000 K, held it at 3200 K for 4.5 ps, cooled it to 1400 K in 9 ps and then to 100 K, and relaxed it. r²SCAN at 500 eV (PAW, Γ point, dipole correction) then relaxed it for up to 12 steps, towards 0.12 eV/Å. Atoms tagged 0 stayed where the potentials put them, and those tagged 2 moved as one body. The undoped stacks' and crystalline oxides' values were calculated beforehand in the DFT code, with the same PAW files. A threshold shift is the vacuum step of a blank, which is the same stack with a layer of HfO₂, less this stack's. The blank's layer has as many cations as this one. What HSE06 adds to the blank is taken from a blank with eight. No cell was tested for whether bonds still join the silica to the hafnia.", "check_against_measurements": "At this dose the method failed its check. With La, Al and Y, mean shifts from the blank were 0.165 V off, where predicting no shift gives 0.166, though the three came out in the measured order. From the stack with no layer, which wasn't the check's zero, they were 0.05 V off. The measured values were interpolated or scaled from other doses, and the other elements and quantities are unchecked at this one. Measured with Al alone, in other stacks: +40 mV for each 10¹⁴/cm² (Suarez-Segovia et al., IEEE Electron Device Letters), and +0.12 V for 0.56 nm of its oxide (Zheng et al., IEEE Transactions on Electron Devices, 2022).", "limits": "There is no silicon channel, gate metal or fixed charge, and the layer was put at the interface by hand. The potentials have no explicit long-range electrostatics. PET-MAD's energies favour large dipoles more than r²SCAN's do, so it probably exaggerates differences between layers. The slab's free faces can set its gap. The melt's height is fixed by an assumed volume for each oxide, which the added thickness mostly repeats.", "note": "This is one small glass. Its step scatters from glass to glass by 0.6 to 1.2 V, depending on the layer, so only the mean of many is a prediction. A state's shares are as the DFT code divides it among the atoms, and another division would give other shares.", "zero_of_the_shifts": "The blank only adds HfO₂ to HfO₂, which should shift nothing, yet its vacuum step lies 0.21 ± 0.05 V from that of the stack with no layer, for an unknown cause. So the zero of these shifts is unsure by about that much, and those from the blank were mostly more negative than the measured ones.", "threshold_shift_of_all_cells_V": {"mean": 0.254, "standard_error": 0.081, "cells": 128, "mean_from_the_stack_with_no_layer": 0.468}, "r2SCAN": {"vacuum_step_hafnia_less_silica_eV": -3.646, "slab_gap_eV": 2.797, "highest_filled_state_shares": {"O": 0.95, "Si": 0.03, "Hf": 0.0, "Al": 0.01}, "lowest_empty_state_shares": {"O": 0.4, "Si": 0.0, "Hf": 0.6, "Al": 0.0}, "threshold_shift_V": 1.566, "largest_force_left_eV_per_angstrom": 0.072, "dopants": {"Al": {"effective_coordination_number": 3.92, "oxygen_bond_angstrom": 1.765, "share_of_its_oxygens_on_Si": 0.69, "share_of_its_oxygens_on_Hf": 0.38}}, "Si_O_Si_bridges": 38, "oxygens_on_one_Si": 21, "O_O_bonds": 0}, "structure_from_the_learned_potentials": {"cell_angstrom": [10.5, 10.5, 28.0], "elements": "O O O O O Si O Si O O O O Si O Si O Si O Si O O O O Si O Si Si Si O Si O O O Si O Si Si O Si Si O O Si O O Si O Si O O O O O O O Si Si O O O O Si O O O O O O Si O O Si O Hf O O O O Hf Hf O O Hf O O Hf O O Hf O Hf O O O O O Hf O Hf O O O O O O O Hf O O O Hf Hf Hf O O Hf O Hf Hf O O O Hf Hf Hf O O O O O O Hf Hf Hf O O Hf O O O O O O Hf O Al O O O Al Al O O Al", "tags": "0001011101010110011000000001011011100000001011011100110001011111101111011222212112112211212122221211222212212112211212122211112221121112111112121111111111", "positions_angstrom": [[1.98, 3.914, 8.203], [7.871, 2.614, 8.321], [5.545, 5.747, 6.825], [4.579, 7.548, 10.052], [4.013, 0.08, 6.245], [2.497, 2.475, 11.513], [3.579, 4.763, 16.685], [1.372, 5.408, 11.676], [9.98, 6.447, 5.443], [7.311, 3.676, 13.592], [4.756, 4.007, 8.592], [5.189, 1.753, 14.619], [0.583, 4.335, 8.932], [6.529, 9.419, 10.513], [3.517, 7.853, 11.229], [0.914, 9.46, 9.182], [7.845, 2.907, 6.706], [1.728, 3.826, 12.09], [2.106, 10.418, 9.826], [8.814, 4.104, 6.184], [8.344, 1.584, 5.87], [6.611, 7.559, 8.502], [1.002, 4.284, 5.789], [5.262, 9.753, 6.861], [1.362, 9.98, 6.668], [8.335, 0.04, 6.393], [10.143, 5.045, 6.283], [7.267, 4.189, 11.929], [5.351, 8.254, 6.237], [5.086, 0.829, 17.842], [1.724, 1.209, 10.801], [2.798, 0.661, 8.496], [0.279, 5.987, 12.741], [6.461, 0.766, 14.11], [3.27, 1.793, 12.777], [9.176, 7.733, 6.081], [5.084, 4.227, 7.023], [10.095, 8.07, 7.378], [2.203, 3.553, 6.615], [0.196, 9.522, 7.734], [6.27, 3.27, 6.455], [4.989, 9.603, 8.448], [3.586, 1.864, 14.323], [9.394, 0.018, 7.648], [8.515, 1.044, 10.303], [5.075, 3.202, 10.012], [2.123, 1.965, 6.31], [2.788, 4.674, 15.207], [5.81, 1.787, 10.02], [7.72, 5.735, 12.18], [6.756, 10.362, 6.732], [8.835, 9.25, 5.464], [4.336, 7.938, 12.603], [5.733, 9.789, 14.571], [10.26, 2.956, 9.105], [2.582, 0.539, 6.897], [6.294, 7.138, 6.954], [2.852, 9.314, 10.79], [7.734, 7.048, 6.274], [5.482, 7.186, 15.208], [8.362, 3.525, 10.932], [7.339, 4.148, 15.172], [1.696, 7.712, 18.947], [2.486, 6.577, 11.435], [3.547, 3.072, 10.498], [10.331, 5.324, 7.886], [5.833, 4.118, 11.196], [0.672, 5.221, 10.245], [8.774, 2.484, 9.683], [2.723, 3.059, 15.012], [3.7, 4.014, 6.206], [5.722, 8.547, 9.457], [7.346, 8.278, 16.712], [1.801, 7.386, 21.029], [5.298, 0.703, 22.557], [0.05, 1.016, 20.731], [5.297, 3.51, 22.495], [3.472, 7.164, 17.27], [8.801, 2.136, 21.024], [8.733, 1.175, 16.773], [0.087, 7.713, 16.872], [1.798, 0.703, 22.552], [3.558, 3.555, 18.408], [8.801, 10.304, 18.432], [5.302, 8.763, 22.503], [5.302, 7.387, 21.034], [3.02, 8.315, 14.92], [6.676, 0.631, 17.375], [3.551, 10.052, 22.129], [1.943, 10.1, 18.196], [0.052, 10.054, 22.127], [8.458, 5.431, 15.216], [3.55, 1.018, 20.737], [8.801, 5.951, 22.554], [5.296, 5.95, 22.557], [7.054, 8.795, 20.552], [1.688, 1.1, 16.882], [0.05, 6.27, 20.735], [8.782, 6.71, 17.072], [5.46, 7.677, 18.752], [1.799, 5.95, 22.55], [3.55, 6.27, 20.734], [1.797, 3.51, 22.49], [7.05, 6.271, 20.742], [2.856, 0.586, 15.097], [3.544, 3.54, 20.54], [0.048, 4.799, 22.119], [5.153, 10.246, 19.107], [0.05, 8.79, 20.549], [7.829, 3.116, 16.409], [0.131, 3.575, 18.44], [3.546, 4.8, 22.121], [5.299, 2.136, 21.028], [8.742, 2.637, 18.794], [3.552, 5.474, 14.082], [7.052, 10.053, 22.133], [5.152, 4.767, 18.645], [1.799, 2.135, 21.021], [7.011, 9.266, 18.503], [1.804, 8.761, 22.498], [8.799, 3.512, 22.493], [0.045, 3.541, 20.536], [1.592, 6.306, 17.334], [5.268, 6.146, 17.077], [0.047, 9.134, 18.325], [1.368, 5.32, 15.601], [7.048, 3.544, 20.542], [7.05, 1.021, 20.743], [8.802, 8.762, 22.506], [10.07, 5.335, 17.76], [1.88, 4.771, 18.624], [7.048, 4.801, 22.126], [6.969, 3.71, 18.352], [3.593, 8.783, 18.473], [8.793, 7.772, 18.85], [8.805, 0.704, 22.554], [8.99, 6.37, 13.454], [1.758, 2.263, 18.784], [7.304, 5.615, 17.848], [3.765, 1.761, 17.314], [0.083, 2.42, 16.781], [3.559, 8.794, 20.547], [4.426, 9.913, 16.922], [8.802, 7.389, 21.034], [7.831, 0.804, 15.019], [6.772, 8.378, 14.999], [6.697, 0.858, 12.566], [5.967, 4.619, 15.85], [10.488, 10.468, 16.634], [6.878, 0.605, 10.818], [3.978, 9.667, 15.228], [5.441, 2.294, 18.834], [8.226, 8.024, 14.118], [4.012, 7.157, 14.096]]}, "structure_after_r2SCAN": {"cell_angstrom": [10.5, 10.5, 28.0], "elements": "O O O O O Si O Si O O O O Si O Si O Si O Si O O O O Si O Si Si Si O Si O O O Si O Si Si O Si Si O O Si O O Si O Si O O O O O O O Si Si O O O O Si O O O O O O Si O O Si O Hf O O O O Hf Hf O O Hf O O Hf O O Hf O Hf O O O O O Hf O Hf O O O O O O O Hf O O O Hf Hf Hf O O Hf O Hf Hf O O O Hf Hf Hf O O O O O O Hf Hf Hf O O Hf O O O O O O Hf O Al O O O Al Al O O Al", "tags": "0001011101010110011000000001011011100000001011011100110001011111101111011222212112112211212122221211222212212112211212122211112221121112111112121111111111", "positions_angstrom": [[1.98, 3.914, 8.203], [7.871, 2.614, 8.321], [5.545, 5.747, 6.825], [4.556, 7.536, 9.997], [4.013, 0.08, 6.245], [2.477, 2.473, 11.44], [3.687, 4.767, 16.423], [1.401, 5.407, 11.65], [9.98, 6.447, 5.443], [7.275, 3.672, 13.471], [4.756, 4.007, 8.592], [5.22, 1.714, 14.537], [0.583, 4.335, 8.932], [6.534, 9.383, 10.508], [3.513, 7.877, 11.165], [0.914, 9.46, 9.182], [7.845, 2.907, 6.706], [1.742, 3.822, 12.074], [2.094, 10.426, 9.804], [8.814, 4.104, 6.184], [8.344, 1.584, 5.87], [6.611, 7.559, 8.502], [1.002, 4.284, 5.789], [5.262, 9.753, 6.861], [1.362, 9.98, 6.668], [8.335, 0.04, 6.393], [10.143, 5.045, 6.283], [7.238, 4.179, 11.822], [5.351, 8.254, 6.237], [5.114, 0.871, 17.592], [1.673, 1.204, 10.789], [2.798, 0.661, 8.496], [0.299, 5.987, 12.708], [6.462, 0.727, 13.963], [3.351, 1.801, 12.645], [9.176, 7.733, 6.081], [5.084, 4.227, 7.023], [10.095, 8.07, 7.378], [2.203, 3.553, 6.615], [0.196, 9.522, 7.734], [6.27, 3.27, 6.455], [4.989, 9.603, 8.448], [3.632, 1.815, 14.186], [9.394, 0.018, 7.648], [8.517, 1.038, 10.282], [5.044, 3.154, 9.954], [2.123, 1.965, 6.31], [2.847, 4.614, 14.998], [5.766, 1.736, 9.931], [7.654, 5.744, 12.063], [6.756, 10.362, 6.732], [8.835, 9.25, 5.464], [4.364, 7.984, 12.529], [5.721, 9.741, 14.374], [10.26, 2.956, 9.105], [2.582, 0.539, 6.897], [6.294, 7.138, 6.954], [2.856, 9.341, 10.778], [7.734, 7.048, 6.274], [5.538, 7.053, 14.989], [8.372, 3.533, 10.886], [7.419, 4.15, 15.011], [1.691, 7.778, 18.68], [2.502, 6.592, 11.436], [3.507, 3.058, 10.415], [10.331, 5.324, 7.886], [5.795, 4.057, 11.145], [0.684, 5.23, 10.238], [8.783, 2.474, 9.653], [2.735, 2.979, 14.907], [3.7, 4.014, 6.206], [5.718, 8.537, 9.435], [7.281, 8.259, 16.502], [1.821, 7.473, 20.764], [5.318, 0.79, 22.292], [0.07, 1.103, 20.466], [5.317, 3.597, 22.23], [3.533, 7.138, 17.153], [8.822, 2.222, 20.76], [8.801, 1.191, 16.524], [0.102, 7.778, 16.589], [1.818, 0.79, 22.287], [3.595, 3.613, 18.144], [8.831, 10.353, 18.181], [5.322, 8.85, 22.238], [5.322, 7.474, 20.769], [3.049, 8.166, 14.835], [6.703, 0.688, 17.142], [3.572, 10.138, 21.864], [1.982, 10.16, 17.956], [0.072, 10.14, 21.862], [8.43, 5.502, 14.999], [3.57, 1.104, 20.472], [8.821, 6.037, 22.29], [5.316, 6.036, 22.292], [7.075, 8.882, 20.287], [1.726, 1.158, 16.63], [0.07, 6.356, 20.47], [8.805, 6.769, 16.831], [5.498, 7.738, 18.55], [1.819, 6.036, 22.285], [3.57, 6.357, 20.47], [1.817, 3.597, 22.225], [7.07, 6.358, 20.477], [2.876, 0.51, 14.877], [3.564, 3.626, 20.275], [0.068, 4.886, 21.854], [5.165, 10.304, 18.867], [0.07, 8.877, 20.284], [8.048, 3.127, 16.15], [0.154, 3.641, 18.165], [3.566, 4.887, 21.856], [5.319, 2.222, 20.763], [8.774, 2.7, 18.545], [3.62, 5.357, 13.84], [7.072, 10.14, 21.868], [5.186, 4.819, 18.448], [1.819, 2.222, 20.756], [7.032, 9.333, 18.251], [1.824, 8.848, 22.233], [8.819, 3.598, 22.228], [0.065, 3.628, 20.271], [1.608, 6.372, 17.036], [5.341, 6.21, 16.947], [0.084, 9.186, 18.059], [1.438, 5.29, 15.37], [7.068, 3.631, 20.277], [7.071, 1.107, 20.478], [8.822, 8.849, 22.242], [10.127, 5.412, 17.483], [1.917, 4.828, 18.319], [7.069, 4.887, 21.861], [6.992, 3.746, 18.007], [3.607, 8.843, 18.227], [8.834, 7.849, 18.592], [8.825, 0.791, 22.289], [8.976, 6.447, 13.227], [1.786, 2.335, 18.536], [7.402, 5.675, 17.72], [3.786, 1.769, 17.084], [0.148, 2.461, 16.533], [3.579, 8.88, 20.282], [4.467, 9.916, 16.68], [8.822, 7.476, 20.77], [7.85, 0.756, 14.831], [6.749, 8.335, 14.778], [6.665, 0.89, 12.435], [6.116, 4.469, 15.925], [10.542, 10.505, 16.394], [6.864, 0.586, 10.707], [3.967, 9.583, 15.003], [5.46, 2.348, 18.57], [8.256, 8.077, 13.977], [4.036, 7.05, 13.92]]}, "run_times": ["melt and quench of 2 cells with the learned potential PET-MAD, 64 runs (154 atoms): 1,910 to 7,190 s each on 4 vCPUs (AMD EPYC, Intel Xeon).", "r²SCAN relaxation, 128 runs (154 atoms): 103 to 840 s each on 16 vCPUs (AMD EPYC, Intel Xeon).", "HSE06 single point, 4 runs (154 atoms): 361 to 595 s each on 16 vCPUs (AMD EPYC)."]}